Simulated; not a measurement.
{"formula": "Ti3NbCo", "space_group": "C2/m", "property": "plasma frequency and Fermi velocity", "method": {"name": "r²SCAN", "program": "The DFT code and BoltzTraP2 26.3.1", "known_error": "In our tests on 28 metals, its plasma frequencies missed the measured ones by 13% in the median and were mostly too high, most of all in the magnets Fe and FeSn, at 1.7 and 2.6 times the measured."}, "notes": ["BoltzTraP2 interpolated the bands from 2769 irreducible k-points. The sums over the Fermi surface are at 300 K, without spin–orbit coupling. The plasma frequency is Drude's, unscreened. All electrons are taken to have one mean free path λ, which isn't calculated. Correlations that make electrons heavier are left out.", "These are the figures of the magnetic order that is given, and can change much with that order.", "The remaining notes are on the crystal's structure and ground state.", "r²SCAN puts the magnetic metals Cr, Fe and Co too low in energy beside many of their compounds, so one that has been made can seem unstable, most of all where that element is among its competing phases.", "r²SCAN can give a metal moments that are too large, or that the real one lacks, and can choose the wrong order."], "values": {"plasma_frequency_eV": 3.19, "rms_fermi_velocity_1e5_m_per_s": 2.49, "resistivity_times_mean_free_path_1e-16_ohm_m2": 13.1, "lowest_plasma_frequency_eV": 2.34, "highest_plasma_frequency_eV": 4.28, "resistivity_times_mean_free_path_along_best_axis_1e-16_ohm_m2": 7.73, "resistivity_times_mean_free_path_along_worst_axis_1e-16_ohm_m2": 22.6, "spin_polarisation_of_current_percent": -8}, "structure": {"cell": {"a": 15.87, "b": 3.021, "c": 6.758, "beta": 103.17}, "sites": [["Ti", "4i", 0.0018, 0, 0.2209], ["Ti", "4i", 0.1878, 0, 0.878], ["Ti", "4i", 0.2002, 0, 0.327], ["Nb", "4i", 0.3995, 0, 0.4521], ["Co", "4i", 0.4017, 0, 0.9433]], "relaxed_in": "r²SCAN", "starting_structure": "a calculated one from the Alexandria database"}, "ground_state": {"method": "r²SCAN", "program": "dft", "energy_above_hull_meV_per_atom": 65, "magnetic_order": "ferromagnetic"}, "notes_on_the_results": {"notes": ["The plasma frequency is 4.28 eV along b, 2.59 at 4° from the normal to the bc plane and 2.34 at 4° from c, with a root mean square of 3.19.", "The resistivity times λ is 7.73 × 10⁻¹⁶ Ω m² along b, 17.8 at 2° from the normal to the bc plane and 22.6 at 2° from c, with a harmonic mean of 13.1.", "The mean plasma frequency is 2.16 eV for the majority spin and 2.35 eV for the minority spin, which add in squares. In these sums the two spins have 0.54 and 0.45 states per eV and atom, with root-mean-square velocities of 2.28 and 2.72 × 10⁵ m/s. With one relaxation time, the current's spin polarisation is 8%, in favour of the minority spin."]}, "run_times": {"this_property": ["r²SCAN single point with band energies, 12 runs (10 atoms, 720 k-points, spin-polarised): from 36 s (bands at 414 k-points) to 54 s (bands at 554 k-points) on 16 vCPUs (AMD EPYC), summing to 9.0 min.", "BoltzTraP2, band interpolation and Boltzmann transport, 4 runs (10 atoms, 21 bands): from 6 s (128 irreducible k-points) to 53 s (2,769 irreducible k-points) on 4 vCPUs (AMD EPYC), summing to 78 s.", "Together these used 2.5 vCPU-hours."]}}